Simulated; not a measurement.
{"formula": "K3FeTe2O9", "space_group": "P-3m1", "property": "plasma frequency and Fermi velocity", "method": {"name": "r²SCAN+U (U = 2.5 eV on Fe)", "program": "The DFT code and BoltzTraP2 26.3.1", "known_error": "In our tests on 28 metals, its plasma frequencies missed the measured ones by 13% in the median and were mostly too high, most of all in the magnets Fe and FeSn, at 1.7 and 2.6 times the measured."}, "notes": ["BoltzTraP2 interpolated the bands from 448 irreducible k-points. The sums over the Fermi surface are at 300 K, without spin–orbit coupling, averaged over magnetic domains. The plasma frequency is Drude's, unscreened. All electrons are taken to have one mean free path λ, which isn't calculated. Correlations that make electrons heavier are left out.", "These figures depend on the U, and this method can leave a real Mott insulator metallic.", "These are the figures of the magnetic order that is given, and can change much with that order.", "The remaining notes are on the crystal's structure and ground state.", "A non-collinear magnetic order, of which none was calculated, may be lower.", "r²SCAN+U can choose the wrong magnetic order, or give one to a crystal that really has none."], "caution": "Some of these results are doubtful; see the notes after them.", "values": {"plasma_frequency_eV": 0.64, "rms_fermi_velocity_1e5_m_per_s": 2.48, "resistivity_times_mean_free_path_1e-16_ohm_m2": 446, "lowest_plasma_frequency_eV": 0.61, "highest_plasma_frequency_eV": 0.66, "resistivity_times_mean_free_path_along_best_axis_1e-16_ohm_m2": 437, "resistivity_times_mean_free_path_along_worst_axis_1e-16_ohm_m2": 466}, "structure": {"cell": {"a": 5.57, "c": 6.836}, "sites": [["K", "1a", 0, 0, 0], ["K", "2d", "1/3", "2/3", 0.3379], ["Fe", "1b", 0, 0, 0.5], ["Te", "2d", "1/3", "2/3", 0.8242], ["O", "3e", 0.5, 0, 0], ["O", "6i", 0.1698, 0.8302, 0.6744]], "relaxed_in": "r²SCAN+U (U = 2.5 eV on Fe)", "starting_structure": "a calculated one from the Alexandria database"}, "ground_state": {"method": "r²SCAN+U", "program": "dft", "energy_above_hull_meV_per_atom": 71, "magnetic_order": "antiferromagnetic"}, "notes_on_the_results": {"notes": ["The plasma frequency is 0.66 eV in the ab plane and 0.61 along c, with a root mean square of 0.64. On their own k-mesh, these sums have 0.031 states per eV and atom at the Fermi level.", "The resistivity times λ is 437 × 10⁻¹⁶ Ω m² in the ab plane and 466 along c, with a harmonic mean of 446.", "In this method it has few carriers, whose number rests on a slight overlap of the bands, so these figures are only rough.", "The remaining notes are on the crystal's structure and ground state.", "The crystal comes out as a metal with its U, which suits insulators: a U favours moments, and an order of charges or orbitals that would open a gap can be missed."]}, "run_times": {"this_property": ["r²SCAN+U single point with band energies, 5 runs (30 atoms, 270 k-points, spin-polarised): from 91 s (bands at 64 k-points) to 3.9 min (bands at 320 k-points) on 16 vCPUs (Intel Xeon), summing to 13 min.", "BoltzTraP2, band interpolation and Boltzmann transport, 3 runs (30 atoms, 12 bands): from 3 s (64 irreducible k-points) to 4 s (448 irreducible k-points) on 4 vCPUs, summing to 10 s.", "Together these used 3.5 vCPU-hours."]}}